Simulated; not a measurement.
{"formula": "InAs", "space_group": "F-43m", "property": "the elastic constants, and the bulk, shear and Young's moduli", "method": {"name": "small strains, starting from the crystal as relaxed in vdW-DF3-opt2", "program": "VASP 6.6.1", "run_in": "vdW-DF3-opt2", "as_run": ["VASP strained the relaxed crystal, in vdW-DF3-opt2."], "in_general": "The cell is strained slightly along each independent direction, its atoms are relaxed, and the elastic constants are read from the stresses, in the ground state's own method and magnetic order. The moduli are Hill's means for a dense polycrystal at 0 K. They say how a perfect crystal gives at first, and nothing of when it yields or breaks. Our DFT code, VASP or ABINIT gives the forces and stresses, and our own scripts fit the constants to them. Outside our DFT code they also relax the atoms, and they correct VASP's stress for its cutoff."}, "notes": ["VASP strained the relaxed crystal, in vdW-DF3-opt2."], "structure": {"cell": {"a": 6.134}, "sites": [["In", "4a", 0, 0, 0], ["As", "4c", 0.25, 0.25, 0.25]], "relaxed_in": "vdW-DF3-opt2", "starting_structure": "a measured one from the Crystallography Open Database"}, "values": {"bulk_modulus_in_GPa": 52, "shear_modulus_in_GPa": 25, "Young's_modulus_in_GPa": 65}, "notes_on_the_results": {"notes": ["Elastic constants in GPa (atoms relaxed under strains of about 2%): C₁₁ = 73.2, C₁₂ = 40.7, C₄₄ = 33.7.", "A polycrystal, by Hill's mean: bulk modulus 51.6 GPa, shear modulus 25.1 GPa, Young's modulus 64.8 GPa, Poisson's ratio 0.29."]}, "run_times": {"this_calculation": ["The learned potential PET-OMat, finite-difference Hessian to precondition DFT's relaxation, 2 runs (2 atoms): 8 s each on 4 vCPUs (AMD EPYC).", "VASP, vdW-DF3-opt2 relaxation in a fixed cell for the elastic constants, 2 runs (2 atoms, 19×19×19 k-mesh, 3 steps): 5.8 to 5.9 min each on 16 vCPUs (AMD EPYC).", "Together these used 3.1 vCPU-hours."]}}